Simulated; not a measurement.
{"formula": "TlAlF4", "space_group": "C2/c", "property": "orbital make-up of the electronic states", "method": {"name": "r²SCAN, with Löwdin's projections of the states", "program": "our DFT code", "known_error": "In our tests on 61 crystals, our DFT code and VASP agreed within 0.05 eV on a centre and 1 point on a share nine times in ten, but another choice of orbitals often changes a share by 10 to 60% of itself, and typically moves a centre by 0.1 eV, or by 0.3 for an early metal's d and 0.7 for a metal's p."}, "notes": ["Our DFT code projects the states on free atoms' orbitals, made orthogonal by Löwdin's method, and our own script averages over energy, so counts and shares are approximate.", "A shell's centre is the mean energy of the middle 80% of its filled states, over all its element's atoms, and its marks are the means around their 10% and 90% points. Its count includes its share of the bonds, so a formally empty shell has one too.", "What a shell has below the lowest energy that is counted, as in the 2s bands of N, O and F, is left out, so its count can be short.", "Energies are from the valence-band top, and states are counted down to −12 eV, or −17 for Tl 6s. A shell may have gaps between its marks, so its centre is a mean and needn't be a level. Weight in a distant band can pull a mark far out, and the centre too.", "The shares of the highest filled and the lowest empty state are means over any states that are degenerate with them. Those within 0.3 eV can differ, since a flatter band nearby can outweigh that state.", "The rest of the states lies in shells that aren't named, such as most elements' outer s, or in no orbital, as between the atoms.", "These states are calculated without spin–orbit coupling, which would split Tl 6p.", "The remaining notes are on the crystal's structure and ground state.", "Without spin–orbit coupling, the gap in r²SCAN of a halide of Tl or Pb is typically about 10% too narrow.", "With spin–orbit coupling a gap in r²SCAN is usually too narrow, so it needn't be nearer the real one than the gap without."], "values": {"filled_shells": {"Tl 6s": {"electrons_per_atom": 1.8, "centre_eV": -1.61, "lower_mark_eV": -4.6, "upper_mark_eV": -0.1}, "Tl 6p": {"electrons_per_atom": 0.5, "centre_eV": -3.13, "lower_mark_eV": -4.6, "upper_mark_eV": -0.9}, "Al 3p": {"electrons_per_atom": 0.5, "centre_eV": -4.72, "lower_mark_eV": -6.2, "upper_mark_eV": -2.9}, "F 2p": {"electrons_per_atom": 5.7, "centre_eV": -3.12, "lower_mark_eV": -5.5, "upper_mark_eV": -1.7}}, "shares_within_0.3_eV_of_the_valence_band_top_percent": {"Tl 6s": 64, "F 2p": 33, "Tl 6p": 2, "the rest": 1}, "shares_within_0.3_eV_of_the_conduction_band_bottom_percent": {"Tl 6p": 81, "F 2p": 7, "Tl 6s": 1, "Al 3p": 1, "the rest": 10}, "shares_of_the_highest_filled_state_percent": {"Tl 6s": 58, "F 2p": 41, "the rest": 1}, "shares_of_the_lowest_empty_state_percent": {"Tl 6p": 82, "F 2p": 7, "the rest": 11}}, "structure": {"cell": {"a": 13.588, "b": 5.071, "c": 5.097, "beta": 111.46}, "sites": [["Tl", "4e", 0, 0.2383, 0.25], ["Al", "4c", 0.25, 0.25, 0], ["F", "8f", 0.1126, 0.3133, 0.8568], ["F", "8f", 0.2291, 0.0375, 0.2662]], "relaxed_in": "r²SCAN", "starting_structure": "a calculated one from the Materials Project"}, "ground_state": {"method": "r²SCAN", "program": "our DFT code", "energy_above_hull_meV_per_atom": 0, "magnetic_order": "none"}, "run_times": {"this_property": ["Our DFT code, r²SCAN single point with density of states (12 atoms, 6×6×6 k-mesh, 12×12×12 k-mesh for the density of states): 22 s on 16 vCPUs (AMD EPYC)."]}}